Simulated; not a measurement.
{"title": "On β-ZrF₄(100) with one added ZrF₄ unit, one Zr atom takes 4 OCH₃ in exchange for the surface's halide", "sort": "ligand exchange", "process": "A model of a step in thermal atomic layer etching. Materials and reagents are varied systematically, so this pair needn't be a known or workable etch.", "surface": "β-ZrF₄(100) with one added ZrF₄ unit. The reacting atom is the added Zr. As prepared it has 6 F as neighbours, of which 2 F are terminal. But the starting surface here is a rebuilt form that a search found, 0.06 eV below the prepared one in r²SCAN+rVV10, in which the Zr atom has 6 F as neighbours.", "notation": "Each energy is that of its equation's right side less the left, so it's negative where energy is released. What isn't in square brackets is a gas.", "series": [{"series": "On fluorides and fluorinated surfaces, a metal atom takes 4 OCH₃ in exchange for the surface's halide", "what_changes": "the surface", "here": "β-ZrF₄(100) with one added ZrF₄ unit"}, {"series": "On surfaces of ZrF₄, a metal atom takes 4 OCH₃ in exchange for the surface's halide", "what_changes": "the face or the site", "here": "β-ZrF₄(100) with one added ZrF₄ unit"}, {"series": "On β-ZrF₄(100) with one added ZrF₄ unit, one Zr atom takes 4 of an anionic ligand in exchange for the surface's halide", "what_changes": "the ligand", "here": "OCH₃"}, {"series": "On β-ZrF₄(100) with one added ZrF₄ unit, one Zr atom takes one OCH₃ after another", "what_changes": "their number", "here": 4}, {"series": "On fluorides and fluorinated surfaces, a metal atom takes as many OCH₃ as its valence", "what_changes": "the surface", "here": "β-ZrF₄(100) with one added ZrF₄ unit"}], "method": {"slab": "The slab was cut from the crystal, at r²SCAN+rVV10's lattice, as a stoichiometric and nonpolar one whose ending the learned potential PET-MAD chose. Both its sides were relaxed in r²SCAN+rVV10 before its lowest atoms were held. One formula unit was then put on top, in the lowest place that the potential found, as a model of a rough surface. A search with that potential then led to a lower form of its top, which DFT confirmed and relaxed. For this record DFT relaxed all but the 54 held atoms of the slab's 165 (Zr₃₃F₁₃₂), in a periodic cell of 12.59 by 12.59 Å at 75° (1.54 nm²) that is 35 Å high.", "dft": "Plane-wave PAW DFT in our DFT code, with a cutoff of 570 eV (around which the plane waves fade out), the Γ point alone, Gaussian smearing of 0.02 eV and a dipole correction. Each gas is one molecule in a box, at the same cutoff. Structures were converged on r²SCAN+rVV10's own forces, to 0.03 eV/Å unless a doubt says otherwise, by our optimiser, in which a learned potential only chooses the next point. Each energy is then a single point with a search for lower electronic states, magnetic ones included. The values in HSE06-D3(BJ), rev-vdW-DF2, RPBE and ωB97M-V are such single points on r²SCAN+rVV10's structures, and not those methods' own minima or saddles. RPBE has no dispersion term, so can put a state that dispersion binds, as it does a large adsorbed molecule, far too high.", "search": "Each changed surface was searched with the potential PET-MAD-S 1.6, learned from r²SCAN without spin, with D3(BJ) added, in 432 to 480 relaxations from random starts, short hot dynamics, ligands placed anew and hops of anions. Only forms in which every ligand is whole and bonded to the reacting atom, and no other metal atom has moved by over 1.6 Å, were counted. Those counts include a deeper search, from new starts and with more moves of anions, for the surface with 3 OCH₃ on its Zr atom and 3 F fewer, the surface with 4 OCH₃ on its Zr atom and 4 F fewer and the surface without its Zr atom and 4 F. The vacancy was also searched without the limit on moves, which gained 0.1 eV at most. More starts were then made from these states' forms and their relatives' (with other ligands, or more or fewer, on this slab or a like one), and most were first relaxed and ranked with a second learned potential. Such a start led DFT to the given form of [the starting surface]. This record's counts and times leave out that ranking, and the starts that weren't kept. Molecules' shapes and spins were searched with the learned potential OrbMol-v2. DFT relaxed the lowest one or few of each, and its own lowest is given. A lower form may exist.", "crystal": "The bulk crystal is ZrF₄ in the space group C2/c, relaxed in r²SCAN+rVV10, with a 3×3×4 mesh of k-points."}, "known_errors": ["This sort missed our check against the temperatures at which chlorosilanes and TiCl₄ begin to etch fluoride powders, which tests only an order. Over 17 cases, the energy of an atom's whole removal from one flat face in r²SCAN+rVV10 put 28 of 38 like pairs (74%) in the measured order, where the mark was 75% and chance gives 50%. Those cases rest on seven slabs, and no other ligand or sort of surface was tested.", "A search with twice the effort and another seed led DFT to a form of one of the changed surfaces over 0.1 eV lower in 11 of 46 repeated cases (by up to 1.33 eV). Those repeats were made without any deeper search. On halides, slabs with 1.5 to 2.1 times the atoms changed 12 cases' energies by 0.076 eV on average (2.1% of their mean size), and by at most 0.22. VASP, on the same structures and where it found the same total moments, changed 26 cases' energies by 0.035 eV on average (1.3% of their mean size), and by at most 0.18. A finer k-mesh changed 24 cases' energies by 0.007 eV on average (0.2% of their mean size), and by at most 0.08.", "With two or more ligands on the atom, one search alone can miss a far lower form. ", "Molecules and crystals passed our check of the changes between like cases, against measured or tabulated enthalpies, which include the vibrations that these energies lack. r²SCAN+rVV10's mean errors, with their shares of the enthalpies' mean size, were 0.17 eV (5%) for 19 sublimations of halides, 0.10 eV (9%) for 13 gaseous dimers and adducts, 0.31 eV (33%) for 9 gas reactions that each exchange two to four F for Cl (half of it from InF₃ alone) and 0.33 eV (35%) for 4 reactions that form gaseous acetylacetonates. In the first two groups its values mostly lie above the enthalpies. On r²SCAN+rVV10's structures the four shares were 4, 8, 50 and 52% in HSE06-D3(BJ); 11, 10, 39 and 46% in rev-vdW-DF2; 43, 42, 41 and 53% in RPBE; 4, 5, 35 and 24% in ωB97M-V.", "Energies are electronic ones, extrapolated to no smearing, with no zero-point, thermal or entropy terms and no spin–orbit coupling. They hold for this slab and coverage, and the slab's size wasn't varied for this case.", "These are differences between minima. No barrier was calculated, nor any decomposition of the ligands, and each gas is the one written molecule, though some would condense or form larger ones."], "values": [{"quantity": "energy to take up the last ligand from its acid", "definition": "[the surface with 3 OCH₃ on its Zr atom and 3 F fewer] + CH₃OH → [the surface with 4 OCH₃ on its Zr atom and 4 F fewer] + HF", "eV": {"r²SCAN+rVV10": 0.29, "HSE06-D3(BJ)": 0.23, "rev-vdW-DF2": 0.27, "RPBE": 0.48, "ωB97M-V": 0.26}, "agreement": "The 4 methods with dispersion agree on the sign, and span 0.06 eV, or 21% of r²SCAN+rVV10's value. RPBE, without dispersion, has the same sign as r²SCAN+rVV10."}, {"quantity": "energy for the atom to leave with its ligands", "definition": "[the surface with 4 OCH₃ on its Zr atom and 4 F fewer] → [the surface without its Zr atom and 4 F] + Zr(OCH₃)₄", "eV": {"r²SCAN+rVV10": 3.43, "HSE06-D3(BJ)": 3.03, "rev-vdW-DF2": 2.77, "RPBE": 0.58, "ωB97M-V": 3.39}, "agreement": "The 4 methods with dispersion agree on the sign, and span 0.66 eV, or 19% of r²SCAN+rVV10's value. RPBE, without dispersion, has the same sign as r²SCAN+rVV10."}, {"quantity": "energy for the atom to leave as its plain halide", "definition": "[the starting surface] → [the surface without its Zr atom and 4 F] + ZrF₄", "eV": {"r²SCAN+rVV10": 2.1, "HSE06-D3(BJ)": 1.54, "rev-vdW-DF2": 1.21, "RPBE": -0.87, "ωB97M-V": 2.12}, "agreement": "The 4 methods with dispersion agree on the sign, and span 0.91 eV, or 43% of r²SCAN+rVV10's value. RPBE, without dispersion, has the opposite sign to r²SCAN+rVV10."}, {"quantity": "energy of the whole removal from this site", "definition": "[the starting surface] + 4 CH₃OH → [the surface without its Zr atom and 4 F] + Zr(OCH₃)₄ + 4 HF", "eV": {"r²SCAN+rVV10": 4.03, "HSE06-D3(BJ)": 3.27, "rev-vdW-DF2": 3.02, "RPBE": 1.26, "ωB97M-V": 3.96}, "agreement": "The 4 methods with dispersion agree on the sign, and span 1.01 eV, or 25% of r²SCAN+rVV10's value. RPBE, without dispersion, has the same sign as r²SCAN+rVV10."}, {"quantity": "energy of the whole removal from the bulk crystal", "definition": "[one Zr atom's share of the bulk crystal] + 4 CH₃OH → Zr(OCH₃)₄ + 4 HF", "eV": {"r²SCAN+rVV10": 4.53, "HSE06-D3(BJ)": 4.02, "rev-vdW-DF2": 3.7, "RPBE": 2.5, "ωB97M-V": 4.46}, "agreement": "The 4 methods with dispersion agree on the sign, and span 0.83 eV, or 18% of r²SCAN+rVV10's value. RPBE, without dispersion, has the same sign as r²SCAN+rVV10."}, {"quantity": "energy to take up the last ligand from another reagent", "definition": "[the surface with 3 OCH₃ on its Zr atom and 3 F fewer] + Si(CH₃)₃(OCH₃) → [the surface with 4 OCH₃ on its Zr atom and 4 F fewer] + SiF(CH₃)₃", "eV": {"r²SCAN+rVV10": -0.26, "HSE06-D3(BJ)": -0.27, "rev-vdW-DF2": -0.23, "RPBE": -0.13, "ωB97M-V": -0.26}, "agreement": "The 4 methods with dispersion agree on the sign, and span 0.04 eV, or 15% of r²SCAN+rVV10's value. RPBE, without dispersion, has the same sign as r²SCAN+rVV10."}, {"quantity": "energy of the whole removal from this site by that reagent", "definition": "[the starting surface] + 4 Si(CH₃)₃(OCH₃) → [the surface without its Zr atom and 4 F] + Zr(OCH₃)₄ + 4 SiF(CH₃)₃", "eV": {"r²SCAN+rVV10": 1.85, "HSE06-D3(BJ)": 1.24, "rev-vdW-DF2": 1.01, "RPBE": -1.2, "ωB97M-V": 1.89}, "agreement": "The 4 methods with dispersion agree on the sign, and span 0.88 eV, or 48% of r²SCAN+rVV10's value. RPBE, without dispersion, has the opposite sign to r²SCAN+rVV10."}], "notes": ["HSE06-D3(BJ), rev-vdW-DF2 and above all RPBE put the prepared surface below the rebuilt one, which shifts their values wherever only one side is rebuilt.", "With 3 OCH₃, the Zr atom has moved 2.9 Å from its place in the rebuilt surface.", "With 4 OCH₃, the Zr atom has moved 2.9 Å from its place in the rebuilt surface."], "states": {"about": "All of these are r²SCAN+rVV10's, unless a key names another method. An atom's number is its place in the cell, and a bonded neighbour is any atom within about 1.3 times the sum of the covalent radii. A slab's gap and edges are those of the whole thin slab at its k-points, surface states and underside included, so they aren't the material's own. Where a molecule has no bound empty level, its LUMO is a state of its box. The dipole is the whole cell's, and is positive where its positive end is on top. Numbers differ from state to state. Positions are those of the reacting atom, its ligands and their bonded neighbours, or of the atoms around a vacancy, with the vacuum along +z.", "each": [{"state": "the starting surface", "formula": "Zr₃₃F₁₃₂", "other_starts_relaxed_by_dft_lie_higher_by_eV": [0.06], "bonded_neighbours_Å": {"Zr161": "F164 1.88, F146 2.00, F165 2.04, F162 2.07, F141 2.07, F163 2.08"}, "bonds_that_tie_it_to_the_surface_Å": {"Zr161": [2.0, 2.04, 2.07, 2.07, 2.08]}, "bader_charges_e": {"Zr161": 2.88}, "gap_eV": {"r²SCAN+rVV10": 5.35, "HSE06-D3(BJ)": 6.89}, "band_edges_from_the_vacuum_eV": {"r²SCAN+rVV10": {"highest_filled": -10.2, "lowest_empty": -4.84}, "HSE06-D3(BJ)": {"highest_filled": -11.37, "lowest_empty": -4.48}}, "dipole_e_Å": 0.36, "positions_Å": "F141 9.02 8.54 17.37; F146 10.94 7.50 18.76; Zr161 9.47 8.69 19.39; F162 7.69 9.72 19.18; F163 10.50 10.39 18.79; F164 9.75 8.88 21.24; F165 8.31 7.00 19.41"}, {"state": "the surface with 3 OCH₃ on its Zr atom and 3 F fewer", "formula": "Zr₃₃C₃H₉O₃F₁₂₉", "other_starts_relaxed_by_dft_lie_higher_by_eV": [0.0, 0.13, 0.23, 0.27, 0.69], "bonded_neighbours_Å": {"Zr160": "O163 1.88, O168 2.13, O173 2.14, F119 1.90, F126 2.18, F145 2.31"}, "bonds_that_tie_it_to_the_surface_Å": {"Zr160": [2.18, 2.31]}, "ligands'_bonds_to_metal_atoms_Å": ["OCH₃: O163–Zr160 1.88", "OCH₃: O168–Zr26 2.08, O168–Zr160 2.13", "OCH₃: O173–Zr23 2.08, O173–Zr160 2.14"], "rise_from_its_starting_place_Å": 0.45, "bader_charges_e": {"Zr160": 2.7, "O163": -1.19, "O168": -1.22, "O173": -1.22, "sum over the ligands": -1.69}, "gap_eV": {"r²SCAN+rVV10": 3.63, "HSE06-D3(BJ)": 4.79}, "dipole_e_Å": 0.7}, {"state": "the surface with 4 OCH₃ on its Zr atom and 4 F fewer", "formula": "Zr₃₃C₄H₁₂O₄F₁₂₈", "other_starts_relaxed_by_dft_lie_higher_by_eV": [0.02, 0.17, 0.17, 0.24, 0.29], "bonded_neighbours_Å": {"Zr159": "O162 1.89, O177 1.90, O167 2.15, O172 2.17, F119 2.20, F144 2.29"}, "bonds_that_tie_it_to_the_surface_Å": {"Zr159": [2.2, 2.29]}, "ligands'_bonds_to_metal_atoms_Å": ["OCH₃: O162–Zr159 1.89", "OCH₃: O167–Zr26 2.07, O167–Zr159 2.15", "OCH₃: O172–Zr23 2.07, O172–Zr159 2.17", "OCH₃: O177–Zr159 1.90"], "rise_from_its_starting_place_Å": 0.43, "bader_charges_e": {"Zr159": 2.65, "O162": -1.2, "O167": -1.22, "O172": -1.22, "O177": -1.2, "sum over the ligands": -2.29}, "gap_eV": {"r²SCAN+rVV10": 3.04, "HSE06-D3(BJ)": 4.2}, "band_edges_from_the_vacuum_eV": {"r²SCAN+rVV10": {"highest_filled": -7.11, "lowest_empty": -4.07}, "HSE06-D3(BJ)": {"highest_filled": -7.93, "lowest_empty": -3.73}}, "dipole_e_Å": 1.03, "positions_Å": "Zr23 11.29 11.33 16.98; Zr26 12.36 7.14 17.00; F119 14.07 10.15 18.78; F144 11.88 9.27 17.57; Zr159 12.29 9.39 19.82; O162 10.63 8.90 20.59; C163 9.46 8.56 21.28; H164 9.24 7.50 21.13; H165 8.62 9.14 20.90; H166 9.59 8.76 22.35; O167 12.69 7.44 19.02; C168 13.16 6.47 20.00; H169 12.91 5.47 19.67; H170 14.24 6.58 20.10; H171 12.66 6.67 20.95; O172 11.43 11.23 19.04; C173 10.75 12.06 20.02; H174 10.88 13.11 19.75; H175 9.70 11.79 20.05; H176 11.21 11.88 21.00; O177 13.37 9.59 21.37; C178 14.62 9.76 22.00; H179 14.69 10.76 22.42; H180 14.72 9.03 22.81; H181 15.43 9.62 21.28"}, {"state": "CH₃OH", "formula": "CH₄O", "bonded_neighbours_Å": {"H1": "O2 0.96"}, "bader_charges_e": {"H1": 0.56, "O2": -1.11}}, {"state": "HF", "formula": "HF", "bonded_neighbours_Å": {"H1": "F2 0.92"}, "bader_charges_e": {"H1": 0.72, "F2": -0.72}}, {"state": "the surface without its Zr atom and 4 F", "formula": "Zr₃₂F₁₂₈", "other_starts_relaxed_by_dft_lie_higher_by_eV": [0.28], "bonded_neighbours_Å": {"F141": "Zr21 1.88", "F160": "Zr23 1.87", "Zr21": "F141 1.88, F142 1.91, F114 2.12, F111 2.14, F127 2.17, F110 2.21, F128 2.25", "Zr30": "F147 1.87, F128 2.02, F117 2.04, F134 2.04, F139 2.05, F109 2.12", "Zr26": "F148 1.87, F118 2.07, F122 2.08, F120 2.08, F125 2.10, F126 2.15, F121 2.20", "Zr22": "8 F at 2.07 to 2.14"}, "gap_eV": {"r²SCAN+rVV10": 5.56, "HSE06-D3(BJ)": 7.06}, "dipole_e_Å": 0.02, "positions_Å": "Zr21 5.99 9.62 17.95; Zr22 8.85 8.41 15.14; Zr26 12.36 7.21 17.04; Zr30 7.30 5.73 17.91; F141 6.92 10.15 19.50; F160 11.33 11.30 18.92"}, {"state": "Zr(OCH₃)₄", "formula": "ZrC₄H₁₂O₄", "bonded_neighbours_Å": {"Zr1": "O12 1.93, O2 1.93, O7 1.93, O17 1.93"}, "bader_charges_e": {"Zr1": 2.62, "O2": -1.26, "O7": -1.26, "O12": -1.26, "O17": -1.26}, "homo_lumo_gap_eV": {"r²SCAN+rVV10": 6.1, "HSE06-D3(BJ)": 6.6}, "positions_Å": "Zr1 9.77 9.35 9.48; O2 11.08 10.72 9.08; C3 12.01 11.71 8.78; H4 12.29 11.67 7.72; H5 11.59 12.70 8.98; H6 12.91 11.59 9.38; O7 9.56 8.19 7.95; C8 9.42 7.35 6.85; H9 10.17 7.58 6.08; H10 9.55 6.30 7.14; H11 8.42 7.46 6.40; O12 8.07 10.18 9.90; C13 6.85 10.77 10.19; H14 6.09 10.46 9.46; H15 6.51 10.48 11.19; H16 6.93 11.86 10.16; O17 10.37 8.31 11.00; C18 10.79 7.57 12.10; H19 11.77 7.91 12.44; H20 10.08 7.67 12.92; H21 10.87 6.51 11.84"}, {"state": "ZrF₄", "formula": "ZrF₄", "bonded_neighbours_Å": {"Zr1": "F5 1.90, F3 1.90, F2 1.90, F4 1.90"}, "bader_charges_e": {"Zr1": 2.75, "F5": -0.69}}, {"state": "Si(CH₃)₃(OCH₃)", "formula": "SiC₄H₁₂O", "bonded_neighbours_Å": {"Si1": "O14 1.65, C6 1.86, C10 1.87, C2 1.87"}, "bader_charges_e": {"Si1": 3.05, "C10": -0.73, "O14": -1.42}}, {"state": "SiF(CH₃)₃", "formula": "SiC₃H₉F", "bonded_neighbours_Å": {"Si1": "F2 1.61, C11 1.86, C3 1.86, C7 1.86"}, "bader_charges_e": {"Si1": 3.06, "F2": -0.88, "C11": -0.75}}]}, "run_times": ["r²SCAN+rVV10 relaxation in our DFT code, with the learned potential PET-MAD choosing the steps, 18 runs (160 to 181 atoms): 61 to 399 s each on 16 vCPUs (AMD EPYC, AMD EPYC 9755, Intel Xeon).", "r²SCAN+rVV10 single point in our DFT code, with a search for lower electronic states, 18 runs (160 to 181 atoms): 142 to 497 s each on 16 vCPUs (AMD EPYC, AMD EPYC 9755, Intel Xeon, Intel Xeon 6975P-C).", "search for low forms with the learned potential PET-MAD and D3(BJ), 11 runs (160 to 181 atoms): 2,609 to 6,446 s each on 16 vCPUs (AMD EPYC, Intel Xeon).", "search for low forms with the learned potential PET-MAD and D3(BJ) (165 atoms): 3,458 s on 32 vCPUs (AMD EPYC).", "rev-vdW-DF2 single point in our DFT code, with a search for lower electronic states, 5 runs (160 to 181 atoms): 96 to 187 s each on 16 vCPUs (AMD EPYC, AMD EPYC 9755, Intel Xeon 6975P-C).", "RPBE single point in our DFT code, with a search for lower electronic states, 5 runs (160 to 181 atoms): 77 to 172 s each on 16 vCPUs (AMD EPYC, AMD EPYC 9755, Intel Xeon).", "HSE06-D3(BJ) single point in our DFT code, with a search for lower electronic states, 3 runs (165 to 181 atoms): 23 to 26 s each on one H100.", "ωB97M-V single point in our DFT code, with a search for lower electronic states, 3 runs (165 to 181 atoms): 79 to 86 s each on one H100.", "search for a molecule's low forms with the learned potential OrbMol-v2, 6 runs (2 to 21 atoms): 9 to 75 s each on 8 vCPUs (AMD EPYC, Intel Xeon).", "r²SCAN+rVV10 relaxation of a molecule in our DFT code, with the learned potential OrbMol-v2 choosing the steps, 6 runs (2 to 21 atoms): 12 to 54 s each on 16 vCPUs (AMD EPYC, Intel Xeon).", "r²SCAN+rVV10 single point of a molecule in our DFT code, with a search for lower electronic states, 5 runs (2 to 18 atoms): 32 to 57 s each on 8 vCPUs (AMD EPYC).", "rev-vdW-DF2 single point of a molecule in our DFT code, with a search for lower electronic states, 5 runs (2 to 18 atoms): 18 to 36 s each on 8 vCPUs (AMD EPYC).", "RPBE single point of a molecule in our DFT code, with a search for lower electronic states, 5 runs (2 to 18 atoms): 9 to 18 s each on 8 vCPUs (AMD EPYC).", "HSE06-D3(BJ) single point of a molecule in our DFT code, with a search for lower electronic states, 3 runs (2 to 14 atoms): 19 to 38 s each on 8 vCPUs (AMD EPYC).", "ωB97M-V single point of a molecule in our DFT code, with a search for lower electronic states, 2 runs (2 to 6 atoms): 66 to 80 s each on 8 vCPUs (AMD EPYC).", "HSE06-D3(BJ) single point in our DFT code, with a search for lower electronic states, 2 runs (160 atoms): 21 to 22 s each on one H200.", "ωB97M-V single point in our DFT code, with a search for lower electronic states, 2 runs (160 atoms): 59 to 61 s each on one H200.", "r²SCAN+rVV10 single point of a molecule in our DFT code, with a search for lower electronic states (21 atoms): 46 s on 16 vCPUs (AMD EPYC).", "rev-vdW-DF2 single point of a molecule in our DFT code, with a search for lower electronic states (21 atoms): 27 s on 16 vCPUs (AMD EPYC).", "RPBE single point of a molecule in our DFT code, with a search for lower electronic states (21 atoms): 28 s on 16 vCPUs (Intel Xeon).", "HSE06-D3(BJ) single point of a molecule in our DFT code, with a search for lower electronic states (21 atoms): 76 s on 16 vCPUs (Intel Xeon).", "ωB97M-V single point of a molecule in our DFT code, with a search for lower electronic states (21 atoms): 381 s on 16 vCPUs (Intel Xeon).", "HSE06-D3(BJ) single point of a molecule in our DFT code, with a search for lower electronic states, 2 runs (5 to 18 atoms): 10 to 12 s each on one H200.", "ωB97M-V single point of a molecule in our DFT code, with a search for lower electronic states, 3 runs (5 to 18 atoms): 14 to 20 s each on one H200.", "a run of our DFT code that needed more memory (14 atoms): 55 s on 8 vCPUs (AMD EPYC).", "r²SCAN+rVV10 single point of the bulk crystal in our DFT code, with a search for lower electronic states (30 atoms): 18 s on 16 vCPUs (AMD EPYC).", "rev-vdW-DF2 single point of the bulk crystal in our DFT code, with a search for lower electronic states (30 atoms): 11 s on 16 vCPUs (AMD EPYC).", "RPBE single point of the bulk crystal in our DFT code, with a search for lower electronic states (30 atoms): 10 s on 16 vCPUs (AMD EPYC).", "HSE06-D3(BJ) single point of the bulk crystal in our DFT code, with a search for lower electronic states (30 atoms): 23 s on one H200.", "ωB97M-V single point of the bulk crystal in our DFT code, with a search for lower electronic states (30 atoms): 36 s on one H200."]}